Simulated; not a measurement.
{"formula": "Nb3Fe3N", "space_group": "Fd-3m", "property": "surface energy and work function", "of": {"face": "(1 0 0)", "terminations": ["half a plane of Nb, with Nb at 0.68 Å beneath it as cut", "half a plane of Nb, with Nb at 0.68 Å beneath it as cut"]}, "method": {"name": "r²SCAN on a slab", "program": "dft", "known_error": "In our r²SCAN tests on four faces of Fe and Ni, work functions were 0.25 to 1.0 eV too low, and Fe's mean surface energy matched measurement; other magnets' are untested."}, "notes": ["The slab was started in the crystal's magnetic order, and no other was tried at the face.", "The surface stress is rough: in our test on one face of a metal, it went from 0.8 to 1.9 N/m with the mesh and the thickness.", "The moments are sizes, for each element's outermost atoms, however deep those lie. Each is within a sphere whose radius is about 0.4 of its atom's shortest bond, so a change in that bond at the face changes the value by that alone.", "The cut leaves half of one plane on each side, and a face that ends in a whole plane can have very different values.", "The cut breaks 30.6 Nb–Fe (2.76 to 2.93 Å), 21.4 Nb–Nb (3.02 to 3.08 Å), 12.2 Fe–Fe (2.45 to 2.58 Å) and 6.1 Nb–N (2.16 Å) bonds per nm², for the two new faces together.", "The slab's two sides end in the same planes, but their atoms may lie differently, so its energy and stress are their means, and any pair of numbers has one for each.", "The slab is bare and stoichiometric. A learned potential (PET-OMat) chose its cut and starting positions, from which r²SCAN relaxed it, with its middle held. A reconstruction may have been missed, and no other thickness was tried.", "The remaining notes are on the crystal's structure and ground state.", "r²SCAN can give a metal moments that are too large, or that the real one lacks, and can choose the wrong order."], "values": {"mean_surface_energy_J_per_m2": 2.98, "work_function_eV": [3.65, 3.74], "mean_tensile_surface_stress_averaged_over_directions_N_per_m": 1.2, "outer_atoms_move_out_from_slab_middle_A": [{"Nb": -0.28}, {"Nb": -0.28}], "moment_within_spheres_of_topmost_atoms_μB": [{"Fe": 2.92}, {"Fe": 2.85}], "their_moment_within_spheres_in_the_crystal_μB": [{"Fe": 2.74}, {"Fe": 2.74}]}, "structure": {"origin_choice": 2, "cell": {"a": 11.442}, "sites": [["Nb", "48f", 0.4348, 0.125, 0.125], ["Fe", "16c", 0, 0, 0], ["Fe", "32e", 0.2048, 0.2048, 0.2048], ["N", "16d", 0.5, 0.5, 0.5]], "relaxed_in": "r²SCAN", "starting_structure": "a calculated one from the Materials Project", "slab": {"atoms": 56, "thickness_A": 11.4, "surface_cell": {"a": 8.09, "b": 8.09, "gamma": 90.0}}}, "ground_state": {"method": "r²SCAN", "program": "dft", "energy_above_hull_meV_per_atom": 0, "magnetic_order": "ferromagnetic"}, "notes_on_the_results": {"notes": ["Another cut of this face gives 2.9 J/m², as the mean of its two sides.", "Another cut of this face gives 3.01 J/m²."]}, "run_times": {"this_property": ["The learned potential PET-OMat, first guess at the structure, which DFT may not use (28 atoms): 11 s on 4 vCPUs (Intel Xeon).", "The learned potential PET-OMat, screening and relaxations of candidate slabs, 3 runs (at most 96 atoms): from 68 s (1 face) to 2.1 min (4 faces) on 16 vCPUs (AMD EPYC), summing to 4.6 min.", "r²SCAN relaxation in a fixed cell, 6 runs (spin-polarised, cell with vacuum): from 2.3 min (56 atoms, 25 k-points, 7 steps) to 12 min (84 atoms, 20 k-points, 6 steps) on 16 vCPUs (AMD EPYC), summing to 30 min.", "r²SCAN single point, 3 runs (spin-polarised): from 13 min (28 atoms, 588 k-points) to 33 min (28 atoms, 490 k-points) on 4 vCPUs, summing to 75 min.", "r²SCAN single point, 6 runs (spin-polarised): from 2.3 min (56 atoms, 49 k-points, cell with vacuum) to 8.7 min (84 atoms, 35 k-points, cell with vacuum) on 16 vCPUs (AMD EPYC), summing to 27 min.", "Together these used 21 vCPU-hours.", "These runs were for 6 cuts of its faces together."]}}